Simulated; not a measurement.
{"formula": "GdCu2ScO2Se2", "space_group": "P4mm", "property": "band gap", "method": {"name": "HSE06, without phonons or spin–orbit coupling", "program": "dft", "known_error": "In our tests on 80 compounds of Cu or Ag, HSE06 missed the measured gap by 0.35 eV on average, and was usually too narrow."}, "notes": ["Whether the gap is direct is judged in the zone of the magnetic cell, which is twice as large as the crystal's primitive cell and folds its bands.", "HSE06 with spin–orbit coupling isn't set up here for magnets.", "The remaining notes are on the crystal's structure and ground state.", "r²SCAN can choose the wrong magnetic order, or give one to a crystal that really has none."], "values": {"band_gap_eV": 2.11, "gap_type": "direct", "least_direct_gap_eV": 2.11, "band_gap_with_spin_orbit_eV": null}, "structure": {"cell": {"a": 3.797, "c": 8.742}, "sites": [["Gd", "1a", 0, 0, 0], ["Cu", "2c", 0.5, 0, 0.3726], ["Sc", "1b", 0.5, 0.5, 0.754], ["O", "2c", 0.5, 0, 0.8573], ["Se", "1a", 0, 0, 0.554], ["Se", "1b", 0.5, 0.5, 0.1822]], "relaxed_in": "r²SCAN", "starting_structure": "a calculated one from the Open Quantum Materials Database"}, "ground_state": {"method": "r²SCAN", "program": "dft", "energy_above_hull_meV_per_atom": 57, "band_gap_eV": 1.32, "magnetic_order": "antiferromagnetic"}, "run_times": {"this_property": ["HSE06 single point with band energies (16 atoms, 32 k-points, bands at 1 k-point, spin-polarised): 58 s on 16 vCPUs (Intel Xeon)."]}}